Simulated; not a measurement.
{"molecule": "RuO(OH)2", "what": "The cross section and rate for the ionisation of dihydroxooxoruthenium by electrons, with its polarisability, in the gas", "formula": "H2O3Ru", "ligands": {"OH": "hydroxo"}, "about": "Each species is calculated as one molecule in vacuum, in its lowest form found. Molecules are chosen to fill series, and some have never been made.", "series": ["The ions of MO(OH)2, in the gas", "The ions of Ru(O)X2, in the gas", "The ions of RuOₙ(OH)2, in the gas", "The ions of RuO(OH)ₙ, in the gas"], "method": {"structure": "The lowest form found of the neutral, a triplet, from starts that the learned potential OrbMol-v2 proposed. It was relaxed in ωB97X-D3(BJ), in PySCF.", "cross_section": "The binary-encounter-Bethe (BEB) model of Kim and Rudd (Phys. Rev. A 50, 3954), a formula with no fitted constant, on the binding and kinetic energies of Hartree–Fock orbitals from PySCF 2.15.1. Those are in def2-TZVP. The level with the largest share (85%) of the orbital that ωB97X-D3(BJ)'s ion lacks is moved to ωB97M-V's vertical ionisation energy, as is any that lies above that, and the others keep Hartree–Fock's energies, which are often too deep. The rates depend strongly on those levels, so they're rougher than the peak. It's the total over all the ions that a collision gives, but leaves out excitation followed by autoionisation. Orbitals of like energies are listed together. Atoms beyond Ne have that basis uncontracted, and SBKJC core potentials, after Huo and Kim (Chem. Phys. Lett. 319, 576). Ionisation from those cores is left out.", "on_G₀W₀'s_levels": "The same sum, on ωB97X-D3(BJ)'s orbitals in that basis, with their binding energies from PySCF's G₀W₀ (density-fitted, by analytic continuation), and with no level moved. Each estimates a band of the photoelectron spectrum, without spin–orbit coupling, though beyond about 20 eV a real band often breaks up into satellites. Levels that DFT puts deeper than 40 eV only keep DFT's energies, and are marked so. A level's make-up is Löwdin's, in the free atoms' orbitals. Each spin has levels of its own, which only roughly stand for the ion's multiplets.", "dipole_and_polarisability": "ωB97M-V without its VV10 term, in PySCF, with all electrons in x2c-TZVPPall and diffuse functions. The polarisability is the electronic part alone, from the dipole in small static fields."}, "checks_against_measurements": ["On 1 measured peak cross section of a transition metal's compound, BEB on Hartree–Fock's levels is off by 0.30 Å² (2.0%), but that is too few to judge. BEB on G₀W₀'s levels is off by 9.7%.", "The rates, and the cross sections away from the peak, aren't checked.", "On 23 measured first photoelectron bands of transition metals' compounds (mostly closed shells), G₀W₀ is off by a mean of 0.25 eV (2.6%) and at most 0.7 eV, which passes the limit of 5% that was set beforehand. Their deeper levels aren't checked.", "On 16 measured polarisabilities (of hydrides, halides, three metallocenes and OsO4), ωB97M-V is off by a mean of 0.31 Å³ (3.6%), which passes the limit of 6% that was set beforehand, as do its trends. It had no case like this one, so this counts as unchecked."], "doubts": ["Some of these results are doubtful; see the notes after them."], "vertical_ionisation_energy_eV": {"ωB97M-V": 9.68, "PBE0-D3(BJ)": 9.61, "r²SCAN-D4": 9.29, "B2GP-PLYP-D3(BJ)": 10.09, "CCSD(T)": 9.4}, "Hartree–Fock_orbitals_[binding_eV,kinetic_eV,electrons]": [[11.8, 63.0, 1], [12.2, 75.4, 1], [12.6, 79.5, 1, "moved to the ionisation energy"], [12.7, 57.6, 1], [12.8, 72.7, 1], [13.3, 61.4, 2], [13.8, 60.0, 3], [14.3, 63.4, 1], [15.1, 60.1, 1], [16.0, 56.7, 1], [16.5, 61.7, 3], [17.7, 67.9, 1], [18.7, 54.7, 3], [19.0, 53.8, 1], [19.7, 61.6, 1], [33.2, 82.0, 1], [35.6, 74.5, 4], [36.6, 84.9, 1], [60.6, 61.1, 1], [62.6, 59.6, 2], [64.7, 60.1, 3], [89.6, 37.4, 1], [92.0, 37.4, 1], [560.1, 794.5, 6]], "BEB_cross_section_Å²": {"10 eV": 0.0114, "12 eV": 0.094, "15 eV": 0.631, "20 eV": 2.23, "30 eV": 5.06, "50 eV": 7.78, "70 eV": 8.75, "100 eV": 9.05, "200 eV": 7.91, "500 eV": 5.02, "1000 eV": 3.14}, "its_peak": {"eV": 97, "Å²": 9.05}, "BEB_rate_coefficient_for_Maxwellian_electrons_m³_per_s": {"kT = 2 eV": {"value": 9.8e-17, "with_the_methods'_highest_and_lowest_ionisation_energies": [9e-17, 1.1e-16]}, "kT = 3 eV": {"value": 1e-15, "with_the_methods'_highest_and_lowest_ionisation_energies": [9.5e-16, 1.1e-15]}, "kT = 5 eV": {"value": 8e-15, "with_the_methods'_highest_and_lowest_ionisation_energies": [7.8e-15, 8.2e-15]}, "kT = 10 eV": {"value": 4.9e-14, "with_the_methods'_highest_and_lowest_ionisation_energies": [4.9e-14, 5e-14]}}, "on_G₀W₀'s_levels": {"G₀W₀_levels_[binding_eV,kinetic_eV,electrons,make-up]": [[9.7, 77.0, 2, "64% Ru 4d, 32% O 2p"], [10.2, 63.1, 1, "50% Ru 4d, 39% O 2p"], [10.5, 72.9, 1, "74% Ru 4d"], [11.7, 63.8, 2, "99% O 2p"], [12.1, 61.8, 3, "94% O 2p"], [12.4, 61.8, 1, "97% O 2p"], [13.1, 59.4, 2, "68% O 2p, 28% Ru 4d"], [14.0, 63.0, 1, "53% O 2p, 43% Ru 4d"], [14.3, 58.9, 2, "72% O 2p, 20% Ru 4d"], [14.7, 64.7, 1, "58% O 2p, 33% Ru 4d"], [15.2, 64.1, 2, "54% O 2p, 41% Ru 4d"], [17.2, 55.8, 4, "64% O 2p"], [28.4, 84.3, 1, "84% O 2s"], [29.4, 85.4, 1, "85% O 2s"], [30.7, 75.0, 4, "76% O 2s"], [54.0, 61.1, 1, "100% Ru 4p", "DFT's"], [55.9, 60.3, 4, "98% Ru 4p", "DFT's"], [57.3, 59.9, 1, "96% Ru 4p", "DFT's"], [79.3, 37.6, 2, "97% Ru 4s", "DFT's"], [523.7, 793.9, 6, "100% O 1s", "DFT's"]], "BEB_cross_section_Å²": {"10 eV": 0.0222, "12 eV": 0.325, "15 eV": 1.41, "20 eV": 3.68, "30 eV": 6.91, "50 eV": 9.92, "70 eV": 10.9, "100 eV": 11.1, "200 eV": 9.45, "500 eV": 5.9, "1000 eV": 3.67}, "its_peak": {"eV": 90, "Å²": 11.1}, "BEB_rate_coefficient_for_Maxwellian_electrons_m³_per_s": {"kT = 2 eV": 2.2e-16, "kT = 3 eV": 1.9e-15, "kT = 5 eV": 1.3e-14, "kT = 10 eV": 7e-14}, "agreement": "Its first level, at 9.62 eV, is 1% below ωB97M-V's vertical ionisation energy. Its peak is 23% above that on Hartree–Fock's levels, and its rate at kT = 3 eV is 93% above theirs."}, "in_ωB97M-V": {"dipole_moment_D": 1.66, "mean_polarisability_Å³": 7.26}, "atoms_in_ωB97X-D3(BJ)_Å": "Ru 0.000 0.000 0.000; O -0.068 -1.573 0.503; O 1.241 0.529 -1.283; H 0.956 0.538 -2.202; O -1.162 1.267 0.711; H -0.853 1.782 1.465", "notes_on_the_results": {"doubts": ["The methods disagree on the spin of RuO(OH)2: the singlet is lower in ωB97M-V, by up to 0.05 eV. The relaxed RuO(OH)2 is taken as the triplet in every method.", "In the reference determinant of CCSD(T), RuO(OH)2⁺ at the neutral's structure is a mixture of spins (⟨S²⟩ is 1.06, against 0.75 for a pure doublet), which makes CCSD(T) and B2GP-PLYP-D3(BJ) less sure."]}, "run_times": ["ωB97X-D3(BJ) relaxations of a neutral species, with its vibrations, and its single points in four functionals and with spin–orbit coupling, and its ions at that structure, its Hartree–Fock orbitals and its dipole in small fields, in PySCF (6 atoms): 1,274 s on 4 vCPUs (Intel Xeon).", "ωB97X-D3(BJ) single points of a neutral and its cation, with the neutral's Hartree–Fock orbitals and G0W0 levels, in PySCF (6 atoms): 40 s on 4 vCPUs (Intel Xeon)."]}